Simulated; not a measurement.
{"formula": "Hf2IrPt5", "space_group": "Pbam", "property": "Mössbauer parameters", "of": {"nucleus": "193Ir"}, "method": {"name": "r²SCAN", "program": "dft", "known_error": "These runs use's own PAW data, which differ from the ground state's."}, "notes": ["Spin–orbit coupling is left out, which can move the gradients at and beside Hf, Ir and Pt. In our tests it moved some heavy elements' by next to nothing, and Bi's in Bi₂Se₃ by over half."], "values": {"sites": {"Ir": {"isomer_shift_mm_per_s": -0.18, "quadrupole_splitting_mm_per_s": -0.81, "Vzz_1e21_V_per_m2": -5.12, "asymmetry": 0.44, "Vzz_axis": "at 89° to its shortest bond (to Hf)"}}}, "structure": {"cell": {"a": 5.659, "b": 11.323, "c": 3.977}, "sites": [["Hf", "4g", 0.2438, 0.1225, 0], ["Ir", "2b", 0, 0, 0.5], ["Pt", "2d", 0, 0.5, 0.5], ["Pt", "4g", 0.2504, 0.3755, 0], ["Pt", "4h", 0.0027, 0.7503, 0.5]], "relaxed_in": "r²SCAN", "starting_structure": "a calculated one from the Alexandria database"}, "ground_state": {"method": "r²SCAN", "program": "dft", "energy_above_hull_meV_per_atom": 7, "magnetic_order": "none"}, "notes_on_the_results": {"notes": ["The parameters are for atoms at rest. Velocities are for the γ ray of 73 keV. The splitting has the sign of eQVzz, for the ground level's tabulated quadrupole moment Q of +751 mb (Stone, IAEA, INDC(NDS)-0833, 2021).", "By Löwdin's projections in the DFT code, Ir's d orbitals hold 8.06 electrons, and dxy + dx²−y² − (dxz + dyz)/2 − dz² is +0.06, with z along the axis of Vzz. These counts move charge from anions to cations, so they compare only between sites with like neighbours, and to about 0.03 electron. A positive imbalance makes Vzz more positive, but uneven p orbitals, which aren't counted, often outweigh it.", "The isomer shift is against Ir metal, from the density at the nucleus by a straight line that is fitted to the measured shifts of 7 sites. So few sites make the known error itself unsure, and five of them are complex ions, which we calculated in salts of our own choice."]}, "run_times": {"this_property": ["r²SCAN single point with electric field gradients (16 atoms, 704 k-points): 3.0 min on 4 vCPUs (Intel Xeon).", "r²SCAN single point with electric field gradients on a coarser k-mesh as a check (16 atoms, 324 k-points): 70 s on 4 vCPUs (Intel Xeon).", "r²SCAN single point (16 atoms, 324 k-points): 55 s on 16 vCPUs (Intel Xeon).", "Together these used 31 vCPU-minutes."]}}